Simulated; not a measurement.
{"formula": "Ca2GeO4", "space_group": "P2_1/c", "property": "lattice thermal conductivity", "of": {"temperature_K": 600}, "method": {"name": "the phonons' Boltzmann equation with three-phonon, four-phonon and isotope scattering, and wave-like tunnelling between branches, on forces from r²SCAN", "program": "The DFT code, phono3py 4.13 and FourPhonon 1.3, with our own scripts for the force constants", "known_error": "In our tests near 300 K, some in PBEsol, crystals that were too anharmonic for this method or had imaginary modes came out at 0.3 to 4 times the measured value."}, "notes": ["The crystal is taken as perfectly ordered, and any mixing of its elements on one kind of site, as in a solid solution, would usually lower the conductivity, and greatly if their masses differ widely.", "An element's sites are numbered in the order in which the structure lists them.", "Wavevectors q are in the reciprocal axes of the conventional cell.", "The remaining notes are on the crystal's structure and ground state.", "The gap in r²SCAN is typically 20 to 30% too narrow, by our tests."], "caution": "Some of these results are doubtful; see the notes after them.", "values": {"conductivity_W_per_m_K": null}, "structure": {"cell": {"a": 5.653, "b": 6.886, "c": 10.444, "beta": 116.07}, "sites": [["Ca", "4e", 0.0066, -0.0008, 0.2952], ["Ca", "4e", 0.2828, 0.6519, 0.5641], ["Ge", "4e", 0.3587, 0.2162, 0.5821], ["O", "4e", 0.1399, 0.1613, 0.1352], ["O", "4e", 0.2662, 0.5247, 0.0485], ["O", "4e", 0.2921, 0.1564, 0.9224], ["O", "4e", 0.3093, 0.7407, 0.7946]], "relaxed_in": "r²SCAN", "starting_structure": "a guess, made by putting other elements into another crystal's structure, and relaxing or resizing it with learned potentials"}, "ground_state": {"method": "r²SCAN", "program": "dft", "energy_above_hull_meV_per_atom": 42, "magnetic_order": "none"}, "notes_on_the_results": {"notes": ["The conductivity isn't settled, since at 600 K the calculated widths of its phonons are on average 9.0% of their frequencies, and we trust this perturbation theory only up to 8%. Without four-phonon scattering, whose calculated rates are unsure once they are so high, the mean width would be 5.9%. The fitted force constants give no imaginary phonon.", "The solution itself came to 1.50 W/(m K), as a mean over directions. That and the figures below may be far off, and count as no values. In our tests, crystals that were too anharmonic mostly came out at 0.4 to 0.9 times their measured conductivities, but CuI at 4 times. The force constants were fitted to the forces in 70 randomly displaced supercells, with Born charges found by perturbation theory with r²SCAN.", "By direction, the solution came to 1.39 W/(m K) along a, 1.69 along b and 1.46 along c, and its principal values are 1.36, 1.46 and 1.69. The lowest lies 11° from the normal to b and c.", "The heat capacity is 2.95 MJ/(m³ K). In displacements as large as classical thermal motion's, the cubic forces are 23% of the harmonic ones. The strongest bonds set that figure, which says little of a loosely held atom. Over all the modes, most of which carry little heat, the phonons' widths are on average 9.0% of their frequencies, and would be 5.9% without four-phonon scattering. Four-phonon collisions make 30% of the scattering of those that carry the heat.", "Half of the heat is carried by phonons below 70 cm⁻¹, and nine tenths below 373, in a spectrum that reaches 868 and whose widest gap runs from 471 to 668. Half is carried by free paths of over 2.4 nm, in modes that hold 0.87% of the heat capacity. Half is carried by phonons that are faster than 2.9 km/s, and half by those that live longer than 0.72 ps. These medians follow whichever modes still carry the heat, so more scattering can raise them.", "By frequency, in steps of 100 cm⁻¹ from zero, the shares of the heat are 63, 15, 8, 7, 2, 0 and 0%, with 5% above 700. By branch, counted from the lowest at each wavevector, the first 6 carry 15, 21, 19, 4, 4 and 1%, and the other 78 together 35%.", "These are the 8 modes with the largest shares of the heat on this mesh of 245 wavevectors, each with its number of equivalent wavevectors, its frequency, speed and lifetime, and their joint share: branch 3 at q = (0, 0, 1/5), ×2, 46 cm⁻¹, 6.5 km/s, 4.0 ps, 4.4%; branch 3 at q = (1/7, 0, 0), ×2, 61 cm⁻¹, 6.0 km/s, 2.6 ps, 2.9%; branch 3 at q = (0, 1/7, 0), ×2, 50 cm⁻¹, 7.0 km/s, 2.0 ps, 2.6%; branch 1 at q = (0, 1/7, 0), ×2, 21 cm⁻¹, 3.0 km/s, 11 ps, 2.5%; branch 2 at q = (0, 0, 1/5), ×2, 24 cm⁻¹, 3.4 km/s, 8.1 ps, 2.4%; branch 2 at q = (0, 1/7, 0), ×2, 25 cm⁻¹, 3.5 km/s, 7.1 ps, 2.3%; branch 2 at q = (1/7, 1/7, 0), ×4, 48 cm⁻¹, 4.2 km/s, 2.4 ps, 2.1%; branch 2 at q = (1/7, 0, −1/5), ×2, 31 cm⁻¹, 3.4 km/s, 4.9 ps, 1.8%. The modes nearest Γ also stand for the longer waves that the mesh misses, so their shares, and those of the lowest frequencies, depend on the mesh. The four-phonon rates are sampled at random, so the lifetime and share of a mode that is scattered mostly that way can be far off.", "It would be 22% higher without four-phonon scattering, the same with one isotope of each element, and the same by relaxation times, which treat every collision as resisting the flow. Tunnelling between modes gives 60% of it, or 0.90 W/(m K), which is left out of the shares of the heat above. Our own correction for the longest sound waves, which phono3py's mesh samples poorly, gives 6% of the conductivity. In grains of 100 nm, whose walls scatter every phonon, it is 1.46 W/(m K), or 97% as much. That includes 0.90 W/(m K) of tunnelling, which was calculated again with the walls' scattering added to the modes' widths. Of the heat in those grains, tunnelling aside, half is carried below 76 cm⁻¹ and nine tenths below 380, and the lowest three branches carry 52%. With tunnelling, the conductivity within such a grain is 1.36 W/(m K) along a, 1.64 along b and 1.41 along c. Tunnelling isn't calculated again for the mean values without four-phonon scattering and with one isotope of each element, but is held at 0.90 W/(m K).", "By the fitted force constants, the lowest optical mode at Γ is 86 cm⁻¹, moving the atoms mostly along a, with 41% of its kinetic energy on O (23% on O2 and 13% on O3), 38% on Ca (20% on Ca2 and 18% on Ca1) and 20% on Ge; and the lowest mode of the waves that double the cell, at q = (0, 0, 1/2), is 46 cm⁻¹, moving the atoms mostly along a, with 37% of its kinetic energy on Ca (19% on Ca2 and 18% on Ca1), 33% on O (11% on O2) and 31% on Ge. A mode can be low because its atoms are heavy, so these shares needn't show which atom is held most loosely.", "At 600 K its phonons are strongly damped. Heat then also shifts their frequencies, which is left out, and can change the value by a third or more.", "A separate calculation of its harmonic spectrum, by frozen waves, found no imaginary mode at its own wavevectors.", "The remaining notes are on the crystal's structure and ground state.", "The crystal lies 42 meV per atom above another structure of this formula, a measured one (COD 2104154) in space group Pnma."]}, "run_times": {"this_property": ["Drawing of randomly displaced supercells: 4 s on 4 vCPUs (AMD EPYC).", "r²SCAN single point, 74 runs: from 7 s (84 atoms, 4 k-points) to 49 s (140 atoms, 6 k-points) on 16 vCPUs, summing to 20 min.", "r²SCAN DFPT permittivity and Born charges with their ground state (28 atoms, 30 k-points, further k-points of its own for the field's response): 22 s on 16 vCPUs (AMD EPYC).", "phono3py and FourPhonon, phonon Boltzmann transport with three-phonon scattering and randomly sampled four-phonon processes, after a fit of force constants to given forces (28 atoms, 245 three-phonon q-points): 10 min on 16 vCPUs (AMD EPYC).", "Together these used 8.2 vCPU-hours."]}}